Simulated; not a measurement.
{"formula": "Sc6Bi3As2Te", "space_group": "C2/m", "property": "relaxed structure and formation energy", "method": {"name": "r²SCAN", "program": "our DFT code", "known_error": "On compounds other than oxides and halides in our tests, it missed measured formation enthalpies by 0.06 eV per atom and volumes by 1.6% on average. Its competing phases and elements may have used any of our builds. Put on one zero, their energies agreed within 0.13 meV per atom in nine of ten, but about one magnetic run in fifty ended in another state."}, "notes": ["A learned potential took the relaxation's first steps, and DFT finished it. No distortion of lower symmetry was looked for, except any that an order of spins or orbitals brings, so the crystal may be unstable against one.", "The values with spin–orbit coupling rest on a further run, with no atom moved. All the others leave it out. In our tests on six compounds, our DFT code and VASP differed by 0.01 eV per atom on average in the coupling's effect on the formation energy.", "The hull is built from a list of measured and predicted phases of these elements, in the same method. Most of those were relaxed by a learned potential and then loosely by DFT, which in a few left the potential's cell as it was.", "In our tests the cohesive energies of 22 transition metals missed by 0.4 eV per atom on average, and a compound carries its elements' errors in proportion.", "Without spin–orbit coupling, which lowers free atoms of Tl, Pb, Bi and Po, the cohesive energy is too high.", "The states at the Fermi level are averaged over about 0.1 eV.", "A label such as Sc1 counts that element's sites, in the structure's order.", "Our list of phases has no other structure of this formula, so none was compared."], "structure": {"cell": {"a": 17.952, "b": 4.086, "c": 8.255, "beta": 103.74}, "sites": [["Sc", "4i", 0.1719, 0, 0.6064], ["Sc", "4i", 0.1742, 0, 0.0692], ["Sc", "4i", 0.4888, 0, 0.2417], ["Bi", "2a", 0, 0, 0], ["Bi", "4i", 0.3385, 0, 0.6679], ["As", "4i", 0.3314, 0, 0.1651], ["Te", "2c", 0, 0, 0.5]], "relaxed_in": "r²SCAN", "before_relaxation": {"source": "a calculated one from the Alexandria database", "space_group": "C2/m", "cell": {"a": 17.987, "b": 4.09, "c": 8.298, "beta": 103.85}, "sites": [["Sc", "4i", 0.1717, 0, 0.6077], ["Sc", "4i", 0.1741, 0, 0.0672], ["Sc", "4i", 0.4881, 0, 0.2431], ["Bi", "2a", 0, 0, 0], ["Bi", "4i", 0.3389, 0, 0.6684], ["As", "4i", 0.3311, 0, 0.1652], ["Te", "2c", 0, 0, 0.5]]}}, "values": {"formation_energy_eV_per_atom": -1.158, "energy_above_hull_meV_per_atom": 55, "cohesive_energy_eV_per_atom": 4.41, "band_gap_eV": 0.0, "states_at_fermi_level_per_eV_per_atom": 0.28, "unenhanced_sommerfeld_coefficient_mJ_per_K2_per_mol_of_atoms": 0.65, "density_g_per_cm3": 6.63, "volume_Å3_per_atom": 24.51, "magnetic_order": "none", "formation_energy_with_spin_orbit_eV_per_atom": -1.147, "band_gap_with_spin_orbit_eV": 0.0, "states_at_fermi_level_with_spin_orbit_per_eV_per_atom": 0.29, "dimensions_of_bonding": 3, "is_polar": false, "nearest_neighbours_Å": {"Sc–As": 2.74, "Sc–Bi": 2.9, "Sc–Te": 2.93}, "neighbours": {"Sc1": "2 As at 2.79 Å, 3 Bi (1 at 2.91 and 2 at 3.02 Å) and 1 Te at 3.00 Å", "Sc2": "3 As (1 at 2.75 and 2 at 2.80 Å) and 3 Bi (2 at 3.03 and 1 at 3.04 Å)", "Sc3": "1 As at 2.74 Å, 3 Bi (2 at 2.90 and 1 at 3.01 Å) and 2 Te at 2.93 Å", "Bi1": "6 Sc (4 at 2.90 and 2 at 3.04 Å) [octahedron, angles 84 to 96°]", "Bi2": "6 Sc at 2.91 to 3.03 Å [octahedron, angles 83 to 95°]", "As": "6 Sc at 2.74 to 2.80 Å [AsSc₆ octahedron, angles 86 to 94°]", "Te": "6 Sc (4 at 2.93 and 2 at 3.00 Å) [TeSc₆ octahedron, angles 84 to 96°]"}, "shortest_distances_of_other_pairs_Å": {"Sc–Sc": 3.79}, "lowest_mixture_of_other_formulas": [{"formula": "ScBi", "space_group": "P6_3/mmc", "share_of_atoms": 0.5, "formation_energy_eV_per_atom": -0.85, "structure_is_from": "our own calculations"}, {"formula": "Sc3As2Te", "space_group": "P6_3/mmc", "share_of_atoms": 0.5, "formation_energy_eV_per_atom": -1.576, "structure_is_by_analogy": true}], "energy_above_that_mixture_meV_per_atom": 55}, "notes_on_the_results": {"notes": ["Through its 2 As and 1 Te, Sc1 shares edges with 3 Sc, and corners with 9 Sc (Sc–As/Te–Sc 91 to 180°). Through its 3 As, Sc2 shares edges with 3 Sc, and corners with 9 Sc (Sc–As–Sc 91 to 177°). Through its 1 As and 2 Te, Sc3 shares edges with 3 Sc, and corners with 9 Sc (Sc–As/Te–Sc 89 to 180°). That count leaves out Bi.", "The formation energy is relative to hcp Sc (ferromagnetic in r²SCAN, unlike the real metal; the moments lower that metal by about 40 meV per Sc atom), rhombohedral Bi, black As (not its usual form) and trigonal Te.", "No lower state came from starting with parallel spins."]}, "run_times": {"relaxation_and_ground_state": ["The learned potential PET-MAD, first guess at the structure, which DFT may not use (12 atoms): 9 s on 4 vCPUs (Intel Xeon).", "Our DFT code, r²SCAN single point, 2 runs (12 atoms): 16 s (36 k-points, spin-polarised) and 28 s (135 k-points, light settings) on 4 vCPUs.", "Our DFT code, r²SCAN single point, 3 runs (12 atoms): from 10 s (135 k-points, spin-polarised, light settings) to 15 s (288 k-points) on 16 vCPUs (AMD EPYC), summing to 36 s.", "Our DFT code, r²SCAN relaxation (12 atoms, 135 k-points, 5 steps): 15 s on 16 vCPUs (AMD EPYC).", "Our DFT code, r²SCAN single point with band energies (12 atoms, 160 k-points, bands at 225 k-points): 18 s on 16 vCPUs (AMD EPYC).", "Our DFT code, r²SCAN single point with density of states (12 atoms, 80 k-points, 640-point k-mesh for the density of states): 20 s on 16 vCPUs (AMD EPYC).", "Our DFT code, r²SCAN+SOC single point with density of states (12 atoms, 80 k-points, 640-point k-mesh for the density of states): 53 s on 16 vCPUs (AMD EPYC).", "Together these used 41 vCPU-minutes."]}}